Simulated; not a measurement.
{"formula": "AgZnVO4", "space_group": "I-4", "property": "point defect", "of": {"defect": "Mo on V's site"}, "method": {"name": "HSE06 supercell at one k-point, with the atoms held where r²SCAN left them after a search in PBEsol, and corrected for its size", "program": "VASP 6.6.1, with our DFT code for the band gap and the permittivities, and pydefect 0.10.1 for the correction"}, "notes": ["Charges from +1 to −1 were calculated, in a supercell of 56 atoms whose images lie 10.2 Å apart. There, at one mean-value k-point, away from Γ, VASP relaxed nine defect structures with PBEsol, and then, with r²SCAN, the best at each charge that the defect held. A relaxation stops, often at its first step in the second functional, once it is predicted to gain under 4 meV more in the first or 8 meV in the second, and that gain is counted. One that runs out of steps may have up to 50 meV left. The size correction (after Kumagai and Oba) uses a static permittivity of 7.2 to 9.7 by axis.", "Only the nearest neighbours are listed, so longer bonds may be left out.", "In such a compound of V, HSE06's gap may be too wide as well as too narrow, and the levels' depths err with it.", "The remaining notes are on the crystal's structure and ground state.", "r²SCAN puts Cu's and Ag's filled d levels too high, so such a compound's gap is typically 0.8 to 1.5 eV too narrow, and can close."], "caution": "Some of these results are doubtful; see the notes after them.", "structure": {"cell": {"a": 5.113, "c": 8.162}, "sites": [["Ag", "2a", 0, 0, 0], ["Zn", "2b", 0, 0, 0.5], ["V", "2c", 0, 0.5, 0.25], ["O", "8g", 0.1582, 0.2746, 0.3704]], "relaxed_in": "r²SCAN", "starting_structure": "a calculated one from the Alexandria database"}, "values": {"host_band_gap_eV": 3.77, "stable_charges": [1, 0], "further_charges_may_be_stable": true, "transition_levels": [{"charges": "+1/0", "above_valence_band_eV": 3.03, "below_conduction_band_eV": 0.74}]}, "ground_state": {"method": "r²SCAN", "program": "our DFT code", "energy_above_hull_meV_per_atom": 19, "magnetic_order": "none"}, "notes_on_the_results": {"notes": ["VASP then ran HSE06 on two of the defect's structures and on the perfect cell, with the atoms held. Those are the states that were stable in r²SCAN or might become so, with any other spin that lay lowest in PBEsol but that neither of the two could hold, and the hybrid hasn't tested any other charge. The valence-band top is the perfect cell's highest level, moved by r²SCAN's step from its k-point to the true top, and the gap of 3.8 eV is HSE06's by our DFT code.", "As the Fermi level rises through the gap, the defect's charge goes from +1 to 0. (+1/0) lies 3.03 eV above the valence-band top and 0.74 eV below the conduction-band bottom. No negative state was found to be stable in the gap (but no starting structure put a second electron into the first one's distortion).", "Counting from the valence-band top, the study from r²SCAN's energies, in the same gap, has (+1/0) at 2.85 eV. That study's energy at a charge of 0 isn't plain r²SCAN's, whose self-interaction tends to spread a carrier. The trapped electron's energy is taken from its orbital, as calculated in the same structure without that carrier.", "At a charge of +1, it has 4 O at 1.77 Å, where V had 4 O at 1.72 Å. At a charge of 0, with one unpaired electron and 79% of the atoms' spin on one Mo, it has 4 O at 1.83 Å, where V had 4 O at 1.72 Å.", "With self-interaction taken out, the study in r²SCAN traps an electron 0.92 eV from the conduction-band bottom, at a charge of 0. Methods can differ by half an eV or more on such a carrier, even on one structure.", "Where Mo has a partly filled d or f shell, its levels are less sure, since its structures and spins come from semilocal functionals, and a hybrid too can misplace such a shell. At a charge of −1 the extra electrons spread widely from each of the search's usual starting structures that settled in PBEsol, whose conduction band lies too low. So three distorted starting structures were relaxed again at a k-point where that band lies 0.24 eV higher. None gave a settled structure with those electrons localised in the gap. A DX centre isn't ruled out."], "on_the_method": {"known_error": "Twenty donors' levels were 0.13 eV from measured ones on average, but the eight deeper than 0.1 eV were 0.3 off and the worst 1.2."}}, "run_times": {"this_property": ["Our DFT code, r²SCAN single point (7 atoms, 5×5×5 k-mesh): 8 s on 4 vCPUs (Intel Xeon).", "Our DFT code, HSE06 single point with band energies (7 atoms, 5×5×5 k-mesh, bands at 3 k-points): 27 s on 16 vCPUs (AMD EPYC).", "Our DFT code, r²SCAN single point with band energies (7 atoms, 6×6×6 k-mesh, bands at 4 k-points): 11 s on 4 vCPUs (Intel Xeon).", "Our DFT code, r²SCAN DFPT Γ-point phonons, permittivity and Born charges with their ground state (7 atoms, 128 k-points, further k-points of its own for the field's response): 17 s on 16 vCPUs (AMD EPYC).", "pydefect, finite-size charge corrections, 16 runs: 2 to 4 s each on 4 vCPUs, summing to 40 s.", "Its runs, timed or not, include those on the perfect crystal, and the semilocal search for the defect's structures."]}}